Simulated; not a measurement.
{"material": "amorphous SiO₂/largely crystalline HfO₂ with an oxide layer of 75% Ba and 25% Ge", "family": "dipole layers between amorphous silica and largely crystalline hafnia", "design": {"dopant": "Ba", "codopant": "Ge", "share": 25}, "added_cations_1e14_per_cm2": {"Ba": 5.44, "Ge": 1.81}, "method": "Learned potentials made this structure. NEP89 quenched the two films, and PET-MAD relaxed them, and then, with every mass set to 25 u, melted the middle of the stack at 5000 K, held it at 3200 K for 4.5 ps, cooled it to 1400 K in 9 ps and then to 100 K, and relaxed it. r²SCAN at 500 eV (PAW, Γ point, dipole correction) then relaxed it for up to 12 steps, towards 0.12 eV/Å. Atoms tagged 0 stayed where the potentials put them, and those tagged 2 moved as one body. The undoped stacks' and crystalline oxides' values were calculated beforehand in the DFT code, with the same PAW files. A threshold shift is the vacuum step of a blank, which is the same stack with a layer of HfO₂, less this stack's.", "check_against_measurements": "This method missed its check: for six elements, differences between mean shifts were 0.32 V off, where 0.25 was allowed and predicting no change gives 0.44. That supports a large change's direction, and not its size. The other quantities are unchecked. No measured shift was compared for Ba. No measured shift was compared for Ge.", "limits": "There is no silicon channel, gate metal or fixed charge, and the layer was put at the interface by hand. The potentials have no explicit long-range electrostatics. PET-MAD's energies favour large dipoles more than r²SCAN's do, so it probably exaggerates differences between layers. The slab's free faces can set its gap. The melt's height is fixed by an assumed volume for each oxide, which the added thickness mostly repeats.", "note": "This is one small glass. Its step scatters from glass to glass by 0.6 to 1.2 V, depending on the layer, so only the mean of many is a prediction. A state's shares are as the DFT code divides it among the atoms, and another division would give other shares.", "zero_of_the_shifts": "The blank only adds HfO₂ to HfO₂, which should shift nothing, yet its vacuum step lies 0.26 ± 0.05 V from that of the stack with no layer, for an unknown cause. So the zero of these shifts is unsure by about that much, and those from the blank were mostly more negative than the measured ones.", "threshold_shift_of_all_cells_V": {"mean": -1.152, "standard_error": 0.093, "cells": 126, "mean_from_the_stack_with_no_layer": -0.889}, "r2SCAN": {"vacuum_step_hafnia_less_silica_eV": 0.631, "slab_gap_eV": 3.59, "highest_filled_state_shares": {"Si": 0.0, "O": 0.95, "Hf": 0.05, "Ge": 0.0, "Ba": 0.0}, "lowest_empty_state_shares": {"Si": 0.16, "O": 0.69, "Hf": 0.04, "Ge": 0.04, "Ba": 0.08}, "threshold_shift_V": -1.482, "largest_force_left_eV_per_angstrom": 0.117, "dopants": {"Ba": {"effective_coordination_number": 5.5, "oxygen_bond_angstrom": 2.709, "share_of_its_oxygens_on_Si": 0.58, "share_of_its_oxygens_on_Hf": 0.61}, "Ge": {"effective_coordination_number": 3.96, "oxygen_bond_angstrom": 1.746, "share_of_its_oxygens_on_Si": 0.14, "share_of_its_oxygens_on_Hf": 0.86}}, "Si_O_Si_bridges": 42, "oxygens_on_one_Si": 12, "O_O_bonds": 0}, "structure_from_the_learned_potentials": {"cell_angstrom": [10.5, 10.5, 30.0], "elements": "Si O Si O O O O O O Si O O O O Si Si O Si O Si O O O O Si O Si Si O O Si O O Si Si Si O O O Si O Si O O O Si Si Si Si O O O O O O O O O O O Si Si O O Si O O Si O O O O O O O Hf Hf O O Hf O O O Hf O O Hf O Hf O O Hf O Hf O O Hf Hf O O Hf O O Hf O O O O Hf Hf Hf O O O O O Hf O Hf O O O O O O O O Hf Hf O O O Hf Hf Hf O O O O O O Hf Hf O Ge O Ge Ba O O O O Ba O Ba Ba O O Ba O O Ba", "tags": "000101000011010100011110011110011111011001010010000110010001110111100011112121111121212121212111112212112121222211122122222112111221221212221222111111111111111111", "positions_angstrom": [[9.522, 5.212, 6.634], [1.116, 10.161, 7.844], [8.882, 2.516, 6.627], [3.818, 0.822, 12.507], [2.77, 6.05, 5.801], [8.968, 6.941, 10.596], [8.828, 3.955, 5.85], [6.67, 3.954, 9.2], [2.35, 8.626, 5.919], [1.227, 9.735, 6.255], [8.341, 5.579, 12.881], [6.904, 4.871, 15.946], [7.623, 1.512, 6.36], [2.794, 6.803, 11.769], [9.323, 7.994, 6.574], [3.427, 4.513, 9.354], [2.025, 3.406, 5.539], [4.542, 7.228, 9.084], [2.175, 1.933, 7.59], [2.396, 0.534, 11.666], [8.52, 1.157, 10.758], [0.136, 1.248, 9.305], [8.052, 2.81, 12.922], [5.944, 7.46, 8.266], [6.15, 8.318, 6.886], [1.203, 1.253, 12.36], [8.817, 8.642, 13.812], [9.997, 7.859, 9.692], [2.639, 0.774, 10.02], [8.635, 5.38, 8.001], [1.447, 2.0, 6.132], [4.428, 8.269, 10.32], [6.36, 2.344, 11.046], [3.508, 8.262, 11.728], [9.427, 6.408, 12.128], [7.994, 2.598, 11.364], [1.71, 0.561, 5.412], [4.21, 3.153, 9.726], [5.61, 2.664, 16.318], [3.375, 7.465, 6.37], [9.518, 6.581, 5.791], [4.122, 1.303, 14.073], [7.717, 8.217, 6.466], [4.495, 5.724, 9.666], [3.365, 7.484, 7.995], [2.111, 4.739, 6.515], [1.552, 6.091, 11.03], [8.258, 4.146, 8.977], [6.875, 0.624, 7.526], [3.033, 4.495, 7.811], [9.944, 7.774, 8.08], [3.83, 0.278, 15.292], [4.548, 8.401, 12.898], [5.924, 9.937, 6.978], [8.842, 2.826, 8.225], [9.716, 9.402, 10.108], [4.935, 7.755, 5.914], [0.576, 4.932, 7.014], [10.242, 9.147, 5.885], [0.965, 7.252, 10.044], [9.282, 0.368, 9.548], [5.746, 2.701, 9.592], [5.98, 1.523, 8.518], [9.382, 8.69, 15.336], [3.668, 4.245, 14.381], [8.708, 3.845, 10.529], [8.811, 10.273, 13.48], [1.67, 0.915, 8.742], [10.326, 1.927, 6.255], [8.086, 10.448, 8.371], [2.123, 4.779, 10.253], [0.334, 5.57, 11.948], [3.673, 3.8, 19.852], [3.265, 2.645, 14.352], [1.448, 4.597, 24.584], [6.849, 3.221, 14.659], [8.454, 6.042, 23.054], [7.213, 6.488, 18.63], [4.609, 5.896, 18.11], [8.498, 4.949, 19.311], [0.434, 0.746, 15.59], [1.44, 0.965, 20.926], [6.696, 2.207, 22.578], [10.154, 1.874, 20.36], [1.442, 2.154, 24.521], [6.208, 1.113, 18.413], [3.197, 3.45, 24.16], [3.911, 4.696, 15.993], [6.698, 3.456, 24.164], [9.42, 3.631, 20.378], [4.951, 9.848, 24.58], [3.143, 1.962, 20.266], [10.195, 7.449, 22.563], [3.236, 5.798, 20.051], [9.929, 5.003, 17.934], [8.427, 2.308, 15.432], [5.592, 0.584, 16.613], [3.219, 9.12, 17.999], [6.701, 10.176, 22.767], [8.454, 9.854, 24.578], [6.625, 0.552, 20.175], [3.201, 4.92, 22.768], [5.014, 6.236, 20.906], [6.659, 7.249, 20.4], [10.198, 10.176, 22.757], [4.806, 0.954, 20.896], [3.196, 2.199, 22.573], [7.004, 3.765, 18.869], [4.952, 0.791, 23.058], [10.201, 8.703, 24.146], [1.449, 0.788, 23.046], [10.19, 2.203, 22.567], [1.259, 2.818, 19.147], [10.048, 0.92, 18.529], [8.392, 6.301, 20.884], [8.45, 2.161, 24.53], [4.952, 6.039, 23.057], [3.042, 0.747, 18.531], [3.203, 8.702, 24.151], [6.712, 7.455, 22.572], [3.205, 7.448, 22.568], [3.203, 10.172, 22.76], [4.945, 4.6, 24.588], [3.014, 7.597, 16.401], [6.662, 9.129, 19.942], [1.451, 7.406, 24.516], [1.434, 9.574, 17.333], [1.161, 1.102, 17.465], [8.993, 0.429, 15.375], [8.461, 7.411, 24.529], [6.7, 4.927, 22.775], [5.042, 9.288, 17.312], [8.449, 0.795, 23.052], [1.45, 6.034, 23.05], [5.815, 4.298, 17.457], [4.944, 2.157, 24.534], [8.494, 0.819, 20.889], [4.956, 7.407, 24.527], [8.45, 4.605, 24.585], [10.2, 4.921, 22.764], [2.961, 7.812, 19.398], [6.706, 8.704, 24.156], [10.197, 3.451, 24.156], [1.452, 9.848, 24.571], [0.896, 4.088, 17.941], [9.899, 7.805, 12.897], [3.283, 6.014, 16.96], [6.958, 7.668, 16.364], [1.168, 3.076, 16.572], [2.327, 9.376, 11.744], [2.052, 5.446, 18.11], [7.261, 10.257, 16.102], [0.464, 8.29, 20.311], [7.319, 8.127, 13.598], [6.406, 10.197, 12.226], [1.61, 8.985, 14.67], [5.756, 1.466, 14.098], [2.424, 5.035, 13.858], [6.015, 6.203, 12.303], [1.508, 6.01, 20.912], [5.181, 4.297, 13.75], [0.484, 3.208, 13.873]]}, "structure_after_r2SCAN": {"cell_angstrom": [10.5, 10.5, 30.0], "elements": "Si O Si O O O O O O Si O O O O Si Si O Si O Si O O O O Si O Si Si O O Si O O Si Si Si O O O Si O Si O O O Si Si Si Si O O O O O O O O O O O Si Si O O Si O O Si O O O O O O O Hf Hf O O Hf O O O Hf O O Hf O Hf O O Hf O Hf O O Hf Hf O O Hf O O Hf O O O O Hf Hf Hf O O O O O Hf O Hf O O O O O O O O Hf Hf O O O Hf Hf Hf O O O O O O Hf Hf O Ge O Ge Ba O O O O Ba O Ba Ba O O Ba O O Ba", "tags": "000101000011010100011110011110011111011001010010000110010001110111100011112121111121212121212111112212112121222211122122222112111221221212221222111111111111111111", "positions_angstrom": [[9.522, 5.212, 6.634], [1.116, 10.161, 7.844], [8.882, 2.516, 6.627], [3.861, 0.72, 12.471], [2.77, 6.05, 5.801], [9.017, 6.92, 10.608], [8.828, 3.955, 5.85], [6.67, 3.954, 9.2], [2.35, 8.626, 5.919], [1.227, 9.735, 6.255], [8.365, 5.51, 12.843], [7.091, 4.669, 15.932], [7.623, 1.512, 6.36], [2.81, 6.782, 11.773], [9.323, 7.994, 6.574], [3.45, 4.499, 9.352], [2.025, 3.406, 5.539], [4.542, 7.228, 9.084], [2.175, 1.933, 7.59], [2.433, 0.494, 11.64], [8.537, 1.123, 10.752], [0.136, 1.248, 9.29], [8.144, 2.731, 12.918], [5.944, 7.46, 8.266], [6.15, 8.318, 6.886], [1.253, 1.299, 12.254], [8.902, 8.534, 13.914], [10.028, 7.837, 9.695], [2.668, 0.726, 9.981], [8.635, 5.38, 8.001], [1.447, 2.0, 6.132], [4.432, 8.259, 10.315], [6.398, 2.333, 11.052], [3.527, 8.247, 11.726], [9.463, 6.356, 12.137], [8.036, 2.572, 11.364], [1.71, 0.561, 5.412], [4.228, 3.14, 9.727], [5.88, 2.404, 16.388], [3.375, 7.465, 6.37], [9.518, 6.581, 5.791], [4.196, 1.198, 14.036], [7.717, 8.217, 6.466], [4.506, 5.718, 9.647], [3.365, 7.484, 7.995], [2.111, 4.739, 6.515], [1.578, 6.065, 11.025], [8.258, 4.146, 8.977], [6.875, 0.624, 7.526], [3.033, 4.495, 7.811], [9.944, 7.774, 8.08], [3.907, 0.192, 15.269], [4.563, 8.366, 12.903], [5.924, 9.937, 6.978], [8.842, 2.826, 8.225], [9.747, 9.383, 10.092], [4.935, 7.755, 5.914], [0.576, 4.932, 7.014], [10.242, 9.147, 5.885], [0.995, 7.208, 10.012], [9.296, 0.347, 9.546], [5.768, 2.691, 9.612], [5.98, 1.523, 8.518], [9.471, 8.48, 15.436], [3.824, 4.114, 14.442], [8.728, 3.825, 10.514], [8.943, 10.162, 13.635], [1.67, 0.915, 8.742], [10.326, 1.927, 6.255], [8.086, 10.448, 8.371], [2.149, 4.75, 10.255], [0.38, 5.531, 11.953], [3.885, 3.322, 19.828], [3.342, 2.555, 14.257], [1.694, 3.971, 24.504], [6.995, 3.022, 14.712], [8.699, 5.416, 22.974], [7.304, 5.798, 18.547], [4.732, 5.596, 18.195], [8.699, 4.314, 19.299], [0.659, 0.437, 15.536], [1.69, 0.384, 20.802], [6.942, 1.58, 22.498], [10.381, 1.278, 20.267], [1.687, 1.527, 24.442], [6.488, 0.624, 18.458], [3.442, 2.823, 24.081], [4.115, 4.362, 16.081], [6.944, 2.83, 24.085], [9.572, 2.996, 20.37], [5.197, 9.221, 24.501], [3.402, 1.466, 20.238], [10.44, 6.823, 22.483], [3.449, 5.334, 20.07], [10.127, 4.497, 17.946], [8.685, 2.142, 15.385], [5.631, 0.342, 16.713], [3.405, 8.712, 18.057], [6.947, 9.55, 22.688], [8.699, 9.228, 24.499], [6.862, -0.063, 20.165], [3.447, 4.294, 22.689], [5.279, 5.652, 20.86], [6.888, 6.664, 20.345], [10.443, 9.549, 22.677], [5.02, 0.338, 20.828], [3.441, 1.573, 22.493], [7.199, 3.196, 18.785], [5.197, 0.164, 22.979], [10.446, 8.076, 24.067], [1.694, 0.161, 22.966], [10.435, 1.577, 22.487], [1.48, 2.337, 19.131], [10.219, 0.566, 18.296], [8.642, 5.75, 20.773], [8.695, 1.535, 24.45], [5.197, 5.412, 22.978], [3.384, 0.391, 18.404], [3.448, 8.075, 24.071], [6.957, 6.828, 22.492], [3.45, 6.821, 22.488], [3.448, 9.546, 22.68], [5.191, 3.973, 24.509], [3.153, 7.24, 16.462], [6.929, 8.516, 19.766], [1.696, 6.78, 24.436], [1.652, 9.209, 17.338], [1.437, 0.74, 17.37], [9.156, 0.261, 15.573], [8.706, 6.784, 24.449], [6.946, 4.3, 22.695], [5.159, 8.937, 17.224], [8.694, 0.168, 22.972], [1.696, 5.407, 22.97], [6.075, 4.115, 17.522], [5.189, 1.53, 24.455], [8.776, 0.151, 20.795], [5.202, 6.78, 24.447], [8.696, 3.978, 24.506], [10.445, 4.294, 22.685], [3.106, 7.388, 19.445], [6.952, 8.078, 24.077], [10.442, 2.824, 24.077], [1.697, 9.221, 24.492], [1.138, 3.655, 17.977], [9.955, 7.72, 12.942], [3.426, 5.662, 17.015], [7.151, 7.473, 16.467], [1.474, 2.738, 16.556], [2.326, 9.336, 11.718], [2.212, 5.06, 18.162], [7.283, 10.132, 16.012], [0.558, 7.631, 20.217], [7.4, 8.028, 13.682], [6.541, 10.128, 12.343], [1.765, 8.619, 14.724], [5.812, 1.409, 13.996], [2.624, 5.041, 14.037], [6.012, 6.148, 12.444], [1.678, 5.42, 20.853], [5.329, 4.176, 13.813], [0.579, 3.055, 13.952]]}, "run_times": ["melt and quench of 2 cells with the learned potential PET-MAD, 64 runs (162 atoms): 2,371 to 5,927 s each on 4 vCPUs (AMD EPYC, Intel Xeon).", "r²SCAN relaxation, 126 runs (162 atoms): 121 to 983 s each on 16 vCPUs (AMD EPYC, Intel Xeon).", "HSE06 single point, 4 runs (162 atoms): 377 to 1,024 s each on 16 vCPUs (AMD EPYC, Intel Xeon).", "r²SCAN relaxation (162 atoms): 635 s on 16 vCPUs (AMD EPYC)."]}